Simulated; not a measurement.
{"formula": "HgCdS2", "space_group": "P3m1", "property": "relaxed structure and formation energy", "method": {"name": "r²SCAN+rVV10", "program": "dft", "known_error": "On compounds with a large volume per atom in our tests, it missed measured formation enthalpies by 0.06 eV per atom and volumes by 1.7% on average. Its competing phases and elements may have used any of our builds. Put on one zero, their energies agreed within 0.13 meV per atom in nine of ten, but about one magnetic run in fifty ended in another state."}, "notes": ["A learned potential took the relaxation's first steps, and DFT finished it. No distortion of lower symmetry was looked for, except any that an order of spins or orbitals brings, so the crystal may be unstable against one.", "The values with spin–orbit coupling rest on a further run, with no atom moved. All the others leave it out.", "The hull is built from a list of measured and predicted phases of these elements, in the same method. Most of those were relaxed by a learned potential and then loosely by DFT, which in a few left the potential's cell as it was.", "A label such as S1 counts that element's sites, in the structure's order.", "The formation energy is relative to solid Hg, hcp Cd and orthorhombic S₈.", "Without spin–orbit coupling, a narrow gap in r²SCAN+rVV10 of a compound of Sb, Te, Hg or Tl can be too wide as well as too narrow."], "caution": "Some of these results are doubtful; see the notes after them.", "values": {"formation_energy_eV_per_atom": -0.489, "energy_above_hull_meV_per_atom": 25, "cohesive_energy_eV_per_atom": 2.55, "band_gap_eV": 0.55, "gap_is_direct": true, "least_direct_gap_eV": 0.55, "density_g_per_cm3": 6.18, "volume_Å3_per_atom": 25.33, "magnetic_order": "none", "formation_energy_with_spin_orbit_eV_per_atom": -0.494, "band_gap_with_spin_orbit_eV": 0.52, "least_direct_gap_with_spin_orbit_eV": 0.52, "dimensions_of_bonding": 3, "is_polar": true, "nearest_neighbours_Å": {"Cd–S": 2.53, "Hg–S": 2.55}, "neighbours": {"Hg": "4 S (3 at 2.55 and 1 at 2.56 Å) [HgS₄ tetrahedron]", "Cd": "4 S (3 at 2.53 and 1 at 2.54 Å) [CdS₄ tetrahedron]", "S1": "3 Cd at 2.53 Å and 1 Hg at 2.56 Å", "S2": "1 Cd at 2.54 Å and 3 Hg at 2.55 Å"}, "lowest_mixture_of_other_formulas": [{"formula": "CdS", "space_group": "P6_3mc", "share_of_atoms": 0.5, "formation_energy_eV_per_atom": -0.786, "structure_is_from": "the Materials Project"}, {"formula": "HgS", "space_group": "P3_221", "share_of_atoms": 0.5, "formation_energy_eV_per_atom": -0.242, "structure_is_from": "the Materials Project"}], "energy_above_that_mixture_meV_per_atom": 25}, "structure": {"cell": {"a": 4.159, "c": 6.765}, "sites": [["Hg", "1a", 0, 0, 0], ["Cd", "1b", "1/3", "2/3", 0.497], ["S", "1a", 0, 0, 0.378], ["S", "1b", "1/3", "2/3", 0.8727]], "relaxed_in": "r²SCAN+rVV10", "before_relaxation": {"source": "a calculated one, made by putting other elements into a structure from the Materials Project or the Crystallography Open Database and relaxing it with the learned potential PET-OMat", "space_group": "P3m1", "cell": {"a": 4.224, "c": 6.881}, "sites": [["Hg", "1a", 0, 0, 0], ["Cd", "1b", "1/3", "2/3", 0.4972], ["S", "1a", 0, 0, 0.378], ["S", "1b", "1/3", "2/3", 0.8724]]}}, "notes_on_the_results": {"notes": ["With a gap as narrow as this crystal's, r²SCAN+rVV10 can put the wrong valley lowest, as it does in Ge.", "Through its 4 S, Hg shares corners with 6 Hg (Hg–S–Hg 109°) and 6 Cd. Through its 4 S, Cd shares corners with 6 Hg and 6 Cd (Cd–S–Cd 110°).", "Another structure of this formula, one built by analogy in space group P-4m2, lies 1 meV per atom above the crystal, which counts as a tie, and has nearly the same volume.", "No moments survive from a start with parallel spins.", "The band gap is direct, at Γ."]}, "run_times": {"relaxation_and_ground_state": ["r²SCAN+rVV10 single point, 4 runs (4 atoms): from 5 s (576 k-points) to 15 s (144 k-points, spin-polarised) on 4 vCPUs, summing to 39 s.", "r²SCAN+rVV10 relaxation (4 atoms, 240 k-points, 5 steps): 8 s on 4 vCPUs (Intel Xeon 6975P-C).", "r²SCAN+rVV10 single point with band energies, 2 runs (4 atoms, 288 k-points): 6 s (bands at 4 k-points) and 14 s (bands at 173 k-points) on 4 vCPUs (Intel Xeon).", "r²SCAN+rVV10+SOC single point with band energies (4 atoms, 144 k-points, bands at 6 k-points): 7 s on 4 vCPUs (AMD EPYC 9R45).", "Together these used 4.9 vCPU-minutes."]}}